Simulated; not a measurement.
{"subject": "A step of wet etching: the Si–O bond of Si(OH)₃–OB(OH)₃⁻, attacked in water by H₃O⁺ (hydrolysis), with 3 further water molecules", "context": "The cluster is a free molecule that stands for one site of borosilicate glass, with no lattice to hold it. The etchant is met in acid baths. Clusters and etchants are crossed systematically, so this needn't be a workable etch, and one step's rate isn't a film's etch rate.", "cluster_smiles": "O[B-](O)(O)[O:2][Si:1](O)(O)O", "etchant_smiles": "[OH3+:3]", "numbered_atoms": "1 is the centre, 2 leaves it, and 3 or an atom like it attacks. Protons on N, O, S and halogens are free to move, so the names are of the starting forms.", "total_charge": 0, "method": {"search": "A learned potential (OrbMol-v2), with a correction for the solvent that we fitted to DFT, searched at random for the complexes, intermediates and saddles, with protons passing directly or by way of the other molecules. It kept only paths on which the named etchant breaks the named bond, though a water may bind the centre too, and which leave the cluster's other bonds whole. So an attack by another of the molecules, on another bond or on a capping group may be faster. Most of that search ran on a quicker network that we taught to copy the potential, which then refined the lowest. All structures are closed shells, so no path by way of radicals, or of the solid's own electrons and holes, was searched.", "structures_and_vibrations": "B3LYP-D4 in PySCF, in a C-PCM continuum of water with SMD's radii (but at least 2 Å for metals), then converged the lowest candidates, followed each saddle downhill to both its ends by relaxations in short steps, and gave the vibrations, by differences of its forces. Its basis is def2-SVP on H to F, and def2-TZVP on heavier atoms without the main groups' f functions, with diffuse functions on N, chalcogens and halogens. Every structure, vibration and energy here is from DFT or beyond. ", "energies": "Final energies are single points by PySCF, in the def2-TZVPD basis with density fitting, in SMD's continuum of water at 25 °C, with SMD18's radii for Br and I and at least 2 Å for each metal. Elements past Kr have def2's scalar-relativistic core potentials, and there is no other relativity, no spin–orbit coupling and no counterpoise correction. The second continuum is C-PCM, with 1.2 times the van der Waals radii (1.32 Å for H, and at least 2.4 Å for metals) and no surface tensions. The values in a vacuum are on the same structures. There most ions with two or more negative charges don't bind their last electrons, which only the basis holds in. CCSD(T) is a composite estimate of its basis limit in a vacuum, with ωB97M-V's solvation energy added: Hartree–Fock in quadruple zeta, MP2's correlation extrapolated from triple and quadruple zeta (both by PySCF), and Psi4's DLPNO-CCSD(T) less its local MP2 in triple zeta, with its normal cut-offs, but for a tight one on pairs and looser ones on triples. The bases are jun-cc-pV(n+d)Z for H, B to F and Al to Cl, cc-pwCVnZ for the d block, and aug-cc-pwCVnZ less its highest diffuse shell for the heavier p block, with core potentials from Cu on. The d block's outer cores and the heavier p block's d shells are correlated, and other cores are frozen. On 14 small reactions of ours, the local approximation was 0.014 eV (0.6% of their mean size) from canonical CCSD(T) on average, and at most 0.04 eV (3%), and bound every complex a little too weakly.", "charges_and_bond_orders": "Charges, Wiberg's bond orders (both in intrinsic atomic orbitals) and frontier levels are ωB97M-V's in SMD. Atoms are numbered by their lines in that point's own structure, and angles are in degrees.", "free_energies": "A free energy adds to each method's energy the zero-point and thermal terms of a rigid rotor and harmonic oscillator, with Grimme's free-rotor entropy for soft modes, at 1 mol/L. Each state is the lowest arrangement that was found for it, with no symmetry number or entropy of conformers, so values are for one bond. Changes of conformer and of hydrogen bonds, the moves of protons away from an intermediate's centre or within the reactants' and products' complexes, and a metal's uptake of water are all taken to be fast.", "barriers_and_rates": "The barrier is the largest rise in free energy along the path, from the separate reactants, their complex, or any intermediate that is reached before that rise's top. B3LYP-D4, with estimated thermal terms, judges which minima off the path are so reached. But where such a minimum seemed deep enough to raise the barrier, and its way in lay within about 30 kJ/mol of that top, ωB97M-V at 25 °C settles it for all methods. Every method's barrier is along the path that is lowest by ωB97M-V, which needn't be its own lowest. Rates are Eyring's, with no tunnelling or recrossing. The continuum is that of pure water at 25 °C at every temperature, which is a rough stand-in for a hot or concentrated bath, and its own entropy is counted in the energy. Bringing molecules together costs a gas's entropy here, so a barrier from the separate reactants probably grows too fast with temperature, by roughly 15 kJ/mol in 100 K, and these rates give no reliable activation energy."}, "known_errors": "These calculations missed their check against measurements, in every method. On 31 measured rates of molecules in water, ωB97M-V's barriers are 13 kJ/mol (17%) off on average, which is over a hundredfold in rate. It orders 49 of 53 clearly different pairs of molecules' rates rightly, but its differences are about as far off as the measured ones are large. Against 19 etch rates of Si, Ge and their compounds, each taken as one site's barrier, it's 27 kJ/mol (30%) off, and orders only 16 of 21 clear pairs rightly, so it doesn't predict selectivities. Its 22 activation energies are 30 kJ/mol (51%) too low on average. No molecule tested an oxidation, fluoride's attack on Si, or any bond of Si or Ge but Si–O, and nothing tested HfO₂, ZrO₂, a low-k film or any III–V compound but AlN. For Si–O bonds, ωB97M-V's barriers are 13 kJ/mol (19%) too high on average for four methylsiloxanes with H₃O⁺ and OH⁻, but 30 (30%) too low against six etch rates of silica. Water's own path also runs in such a bath, so a barrier above water's doesn't mean that this etchant slows the step. In our own tests, three new searches in place of the one, with an earlier and less thorough way of following them up, moved 102 barriers by 4 kJ/mol (6%) on average, 13 of them by over 10, and by at most 26. Converging and vibrating the structures again in a triple-zeta basis on every atom moved 21 smaller cases' barriers by 1.2 kJ/mol (1.4%) on average, and by at most 4. The forces leave out the grid's response. Adding it, on a finer grid, moved 34 structures' free energies by 0.3 kJ/mol on average (0.4% of a typical barrier), and by at most 3.", "separate_reactants": {"about": "The zero of every level is the cluster alone at 1 mol/L, and the etchant together with its waters at 1 mol/L, each in the continuum.", "cluster": {"centre": "Si6", "centre's_charge": 1.94, "centre's_neighbours": [{"atoms": "Si6–O5", "group": "O(B), which leaves", "length_ang": 1.614, "bond_order": 0.78, "charge": -0.95, "hydrogen_bonds_accepted": 0}, {"atoms": "Si6–O7", "group": "OH", "length_ang": 1.648, "bond_order": 0.73, "charge": -0.95, "hydrogen_bonds_accepted": 0, "angle_from_the_leaving_atom": 108}, {"atoms": "Si6–O8", "group": "OH", "length_ang": 1.643, "bond_order": 0.74, "charge": -0.92, "hydrogen_bonds_accepted": 0, "angle_from_the_leaving_atom": 112}, {"atoms": "Si6–O9", "group": "OH", "length_ang": 1.647, "bond_order": 0.72, "charge": -0.92, "hydrogen_bonds_accepted": 0, "angle_from_the_leaving_atom": 114}], "highest_filled_eV": -10.25, "lowest_empty_eV": 0.654}, "etchant_with_its_waters": {"molecules": "H₃O⁺ + 3 H₂O", "highest_filled_eV": -12.24, "imaginary_modes_counted_as_real_per_cm": ["30i"]}}, "mechanism": "associative: the centre takes a new group, and the bond breaks afterwards", "lowest_path_found": [{"point": "the reactants' complex", "molecules": "BSiH₇O₇ + 4 H₂O", "free_energy_at_25_C_kJ_per_mol": {"ωB97M-V": -19.3, "PBE0-D3(BJ)": -24.4, "r²SCAN-D4": -26.2, "LC-ωPBE-D3(BJ)": -14.7, "ωB97M-V in C-PCM": -41.7}, "energy_without_thermal_terms_by_ωB97M-V_kJ_per_mol": -96.8, "centre": "Si6", "centre's_charge": 1.94, "centre's_neighbours": [{"atoms": "Si6–O5", "group": "O(B), which leaves", "length_ang": 1.611, "bond_order": 0.75, "charge": -0.89, "hydrogen_bonds_accepted": 0}, {"atoms": "Si6–O7", "group": "OH", "length_ang": 1.645, "bond_order": 0.73, "charge": -0.92, "hydrogen_bonds_accepted": 0, "angle_from_the_leaving_atom": 110}, {"atoms": "Si6–O8", "group": "OH", "length_ang": 1.637, "bond_order": 0.75, "charge": -0.94, "hydrogen_bonds_accepted": 0, "angle_from_the_leaving_atom": 112}, {"atoms": "Si6–O9", "group": "OH", "length_ang": 1.636, "bond_order": 0.76, "charge": -0.94, "hydrogen_bonds_accepted": 0, "angle_from_the_leaving_atom": 112}]}, {"point": "saddle 1", "what": "Between the two ends of its descents, Si6–O12 forms.", "unstable_mode_per_cm": "167i", "that_mode_mostly_changes": ["Si6–O12"], "free_energy_at_25_C_kJ_per_mol": {"ωB97M-V": 37.5, "PBE0-D3(BJ)": 40.8, "r²SCAN-D4": 35.9, "LC-ωPBE-D3(BJ)": 45.0, "ωB97M-V in C-PCM": 14.5}, "energy_without_thermal_terms_by_ωB97M-V_kJ_per_mol": -36.4, "centre": "Si6", "centre's_charge": 1.91, "centre's_neighbours": [{"atoms": "Si6–O5", "group": "OH(B), which leaves", "length_ang": 1.744, "bond_order": 0.54, "charge": -0.76, "hydrogen_bonds_accepted": 0}, {"atoms": "Si6–O7", "group": "OH", "length_ang": 1.637, "bond_order": 0.76, "charge": -0.93, "hydrogen_bonds_accepted": 0, "angle_from_the_leaving_atom": 98}, {"atoms": "Si6–O8", "group": "OH", "length_ang": 1.651, "bond_order": 0.72, "charge": -0.9, "hydrogen_bonds_accepted": 1, "angle_from_the_leaving_atom": 99}, {"atoms": "Si6–O9", "group": "OH", "length_ang": 1.635, "bond_order": 0.77, "charge": -0.9, "hydrogen_bonds_accepted": 0, "angle_from_the_leaving_atom": 96}, {"atoms": "Si6–O12", "group": "OH₂", "length_ang": 2.293, "bond_order": 0.22, "charge": -0.73, "hydrogen_bonds_accepted": 0, "angle_from_the_leaving_atom": 177}]}, {"point": "intermediate 1", "what": "an adduct", "molecules": "BSiH₉O₈ + 3 H₂O", "free_energy_at_25_C_kJ_per_mol": {"ωB97M-V": 33.2, "PBE0-D3(BJ)": 33.4, "r²SCAN-D4": 29.0, "LC-ωPBE-D3(BJ)": 37.0, "ωB97M-V in C-PCM": 10.3}, "energy_without_thermal_terms_by_ωB97M-V_kJ_per_mol": -49.9, "centre": "Si6", "centre's_charge": 1.89, "centre's_neighbours": [{"atoms": "Si6–O5", "group": "OH(B), which leaves", "length_ang": 1.846, "bond_order": 0.44, "charge": -0.73, "hydrogen_bonds_accepted": 0}, {"atoms": "Si6–O7", "group": "OH", "length_ang": 1.651, "bond_order": 0.73, "charge": -0.93, "hydrogen_bonds_accepted": 0, "angle_from_the_leaving_atom": 94}, {"atoms": "Si6–O8", "group": "OH", "length_ang": 1.656, "bond_order": 0.72, "charge": -0.91, "hydrogen_bonds_accepted": 1, "angle_from_the_leaving_atom": 91}, {"atoms": "Si6–O9", "group": "OH", "length_ang": 1.654, "bond_order": 0.74, "charge": -0.91, "hydrogen_bonds_accepted": 0, "angle_from_the_leaving_atom": 88}, {"atoms": "Si6–O10", "group": "OH₂", "length_ang": 1.893, "bond_order": 0.41, "charge": -0.7, "hydrogen_bonds_accepted": 0, "angle_from_the_leaving_atom": 178}]}, {"point": "saddle 2", "what": "Between the two ends of its descents, Si6–O5 breaks, H22 moves from O10 to O11 and H26 moves from O12 to O10.", "unstable_mode_per_cm": "174i", "that_mode_mostly_changes": ["O12–H26", "O10–H26", "O11–H22"], "free_energy_at_25_C_kJ_per_mol": {"ωB97M-V": 45.3, "PBE0-D3(BJ)": 40.1, "r²SCAN-D4": 33.1, "LC-ωPBE-D3(BJ)": 46.3, "ωB97M-V in C-PCM": 25.3}, "energy_without_thermal_terms_by_ωB97M-V_kJ_per_mol": -35.0, "centre": "Si6", "centre's_charge": 1.88, "centre's_neighbours": [{"atoms": "Si6–O5", "group": "OH(B), which leaves", "length_ang": 2.029, "bond_order": 0.34, "charge": -0.73, "hydrogen_bonds_accepted": 0}, {"atoms": "Si6–O7", "group": "OH", "length_ang": 1.66, "bond_order": 0.71, "charge": -0.91, "hydrogen_bonds_accepted": 1, "angle_from_the_leaving_atom": 87}, {"atoms": "Si6–O8", "group": "OH", "length_ang": 1.654, "bond_order": 0.73, "charge": -0.93, "hydrogen_bonds_accepted": 0, "angle_from_the_leaving_atom": 88}, {"atoms": "Si6–O9", "group": "OH", "length_ang": 1.66, "bond_order": 0.73, "charge": -0.91, "hydrogen_bonds_accepted": 0, "angle_from_the_leaving_atom": 87}, {"atoms": "Si6–O12", "group": "OH", "length_ang": 1.756, "bond_order": 0.54, "charge": -0.82, "hydrogen_bonds_accepted": 1, "angle_from_the_leaving_atom": 177}], "other_changing_bonds": [{"atoms": "O10–H22", "length_ang": 1.047, "bond_order": 0.62}, {"atoms": "O10–H26", "length_ang": 1.114, "bond_order": 0.52}, {"atoms": "O11–H22", "length_ang": 1.489, "bond_order": 0.22}, {"atoms": "O12–H26", "length_ang": 1.329, "bond_order": 0.31}]}, {"point": "the products' complex", "molecules": "BH₅O₄ + SiH₄O₄ + 3 H₂O", "free_energy_at_25_C_kJ_per_mol": {"ωB97M-V": -6.5, "PBE0-D3(BJ)": -12.0, "r²SCAN-D4": -14.0, "LC-ωPBE-D3(BJ)": -1.4, "ωB97M-V in C-PCM": -30.5}, "energy_without_thermal_terms_by_ωB97M-V_kJ_per_mol": -81.4, "centre": "Si6", "centre's_charge": 1.95, "centre's_neighbours": [{"atoms": "Si6–O5", "group": "OH(B), which leaves", "length_ang": 3.595, "bond_order": 0, "charge": -0.76, "hydrogen_bonds_accepted": 1}, {"atoms": "Si6–O7", "group": "OH", "length_ang": 1.635, "bond_order": 0.76, "charge": -0.91, "hydrogen_bonds_accepted": 0}, {"atoms": "Si6–O8", "group": "OH", "length_ang": 1.632, "bond_order": 0.75, "charge": -0.92, "hydrogen_bonds_accepted": 1}, {"atoms": "Si6–O9", "group": "OH", "length_ang": 1.628, "bond_order": 0.78, "charge": -0.94, "hydrogen_bonds_accepted": 0}, {"atoms": "Si6–O10", "group": "OH", "length_ang": 1.649, "bond_order": 0.7, "charge": -0.9, "hydrogen_bonds_accepted": 1}]}], "barrier": {"at_25_C_kJ_per_mol": {"ωB97M-V": 64.6, "PBE0-D3(BJ)": 65.2, "r²SCAN-D4": 62.0, "LC-ωPBE-D3(BJ)": 60.9, "ωB97M-V in C-PCM": 67.0}, "range_over_the_methods_kJ_per_mol": 6.1, "that_range_as_percent_of_ωB97M-V's_barrier": 9, "by_ωB97M-V_it_runs": "from the reactants' complex to saddle 2", "its_parts_by_ωB97M-V_kJ_per_mol": {"energy_in_a_vacuum": 56.3, "the_continuum": 5.4, "zero_point_energy": -2.1, "thermal_enthalpy": -5.1, "minus_T_times_entropy": 10.0}, "the_same_rise_by_the_structures'_B3LYP-D4_kJ_per_mol": 80.6}, "rates": [{"celsius": 25, "barrier_by_ωB97M-V_kJ_per_mol": 64.6, "log10_of_the_rate_per_second_with_1_mol_per_L_of_etchant": {"ωB97M-V": 1.5, "PBE0-D3(BJ)": 1.4, "r²SCAN-D4": 1.9, "LC-ωPBE-D3(BJ)": 2.1, "ωB97M-V in C-PCM": 1.1}, "log10_of_the_dilute_rate_constant_from_the_separate_reactants_by_ωB97M-V_L_per_mol_s": 4.9}, {"celsius": 80, "barrier_by_ωB97M-V_kJ_per_mol": 66.3, "log10_of_the_rate_per_second_with_1_mol_per_L_of_etchant": {"ωB97M-V": 3.1, "PBE0-D3(BJ)": 3.1, "r²SCAN-D4": 3.7, "LC-ωPBE-D3(BJ)": 3.6, "ωB97M-V in C-PCM": 2.7}}, {"celsius": 160, "barrier_by_ωB97M-V_kJ_per_mol": 77.4, "log10_of_the_rate_per_second_with_1_mol_per_L_of_etchant": {"ωB97M-V": 3.6, "PBE0-D3(BJ)": 4.2, "r²SCAN-D4": 5.1, "LC-ωPBE-D3(BJ)": 3.5, "ωB97M-V in C-PCM": 4.4}}], "net_reaction": {"about": "That bond's reaction with the neutral reagent, between separate molecules in the continuum with no explicit water, each at 1 mol/L but for water, which is pure. Against eight measured equilibria, ωB97M-V's net reactions are 28 kJ/mol (109%) too favourable for the four in which HF replaces a borate's OH, and 6 (47%) off on average for the rest.", "smiles": "O + O[B-](O)(O)O[Si](O)(O)O >> O[B-](O)(O)O + O[Si](O)(O)O", "free_energy_at_25_C_kJ_per_mol": {"ωB97M-V": 11.2, "PBE0-D3(BJ)": 10.7, "r²SCAN-D4": 12.0, "LC-ωPBE-D3(BJ)": 10.7, "CCSD(T)": 11.0, "ωB97M-V in C-PCM": 19.7}, "energy_without_thermal_terms_by_ωB97M-V_kJ_per_mol": 32.0}, "starts_in_the_search": 9749, "series": ["Si(OH)₃ bound to a glass's dopant through O, in which what changes is the group that leaves", "Si(OH)₃–OB(OH)₃⁻ with each etchant"], "structures_ang": {"the separate cluster": ["O 0.660 1.248 1.490", "B -0.306 0.171 1.247", "O -1.545 0.783 0.691", "O -0.539 -0.553 2.501", "O 0.184 -0.794 0.209", "Si 0.475 -0.448 -1.340", "O -0.612 0.690 -1.827", "O 0.408 -1.780 -2.300", "O 2.016 0.052 -1.638", "H 1.458 0.896 1.908", "H -1.823 1.538 1.226", "H -1.114 -1.315 2.348", "H -1.157 0.959 -1.045", "H -0.431 -2.262 -2.340", "H 2.328 0.815 -1.130"], "the reactants' complex": ["O -0.449 2.456 0.109", "B -0.439 1.089 0.591", "O -0.932 0.901 1.943", "O -1.448 0.291 -0.350", "O 0.882 0.557 0.449", "Si 1.762 -0.756 0.141", "O 3.327 -0.332 -0.133", "O 1.257 -1.517 -1.217", "O 1.759 -1.811 1.392", "O -0.290 0.181 -2.728", "O -0.599 -1.636 2.742", "O -1.920 -2.157 0.419", "O 0.637 2.669 -2.379", "H -1.316 2.877 0.198", "H -1.799 1.307 2.085", "H -1.637 -0.664 -0.060", "H 3.831 0.031 0.611", "H 0.757 -0.979 -1.873", "H 0.943 -1.837 1.950", "H -0.746 0.028 -3.570", "H -1.135 0.253 -1.302", "H 0.099 1.098 -2.765", "H -0.755 -1.833 3.677", "H -0.775 -0.665 2.610", "H -1.396 -2.771 -0.119", "H -1.494 -2.166 1.310", "H 1.600 2.719 -2.280", "H 0.279 2.667 -1.453"], "saddle 1": ["O 0.182 -1.107 2.533", "B 0.079 0.224 1.982", "O -1.251 0.467 1.407", "O 0.549 1.218 2.897", "O 1.013 0.268 0.685", "Si 0.824 -0.845 -0.644", "O 0.991 -2.243 0.191", "O -0.704 -0.438 -1.120", "O 2.072 -0.256 -1.522", "O -1.344 3.021 0.379", "O 1.335 2.752 0.045", "O 0.683 -2.271 -2.435", "O -2.021 -2.178 -2.792", "H 0.869 -1.150 3.214", "H -1.961 0.226 2.020", "H 0.336 2.114 2.599", "H 0.796 -2.099 1.149", "H -1.194 -0.036 -0.365", "H 2.183 -0.633 -2.407", "H -1.417 2.129 0.798", "H -1.626 3.648 1.063", "H 1.212 1.232 0.412", "H 1.575 2.873 -0.886", "H 0.374 2.998 0.108", "H -0.264 -2.438 -2.668", "H 1.053 -3.140 -2.210", "H -1.812 -1.488 -2.122", "H -2.533 -2.848 -2.314"], "intermediate 1": ["O -0.099 -0.436 2.412", "B 0.463 -1.560 1.680", "O 0.678 -2.769 2.421", "O 1.675 -1.183 0.956", "O -0.670 -1.842 0.616", "Si -1.170 -0.697 -0.745", "O 0.327 -0.684 -1.441", "O -1.522 0.503 0.340", "O -2.309 -1.813 -1.183", "O -1.726 0.420 -2.168", "O -0.234 2.436 -2.636", "O 0.209 2.726 -0.008", "O 2.522 1.406 0.717", "H 0.591 0.137 2.774", "H -0.055 -2.947 3.027", "H 2.325 -1.900 0.932", "H 1.026 -0.934 -0.800", "H -1.170 0.302 1.244", "H -2.769 -1.671 -2.022", "H -0.694 -2.781 0.374", "H -1.114 1.223 -2.394", "H -2.637 0.755 -2.135", "H 0.059 2.633 -1.702", "H 0.571 2.185 -3.116", "H -0.467 2.037 0.170", "H 1.056 2.299 0.267", "H 2.250 0.465 0.850", "H 2.886 1.687 1.569"], "saddle 2": ["O -2.024 2.212 -2.219", "B -1.216 1.525 -1.241", "O -0.403 2.376 -0.373", "O -2.078 0.631 -0.448", "O -0.148 0.677 -1.959", "Si 1.032 -0.681 -1.018", "O 1.489 0.548 0.001", "O -0.339 -1.520 -0.626", "O 1.814 -0.859 -2.471", "O 1.595 -2.455 2.074", "O 0.843 -0.113 2.623", "O 2.032 -1.912 -0.265", "O -1.836 0.166 2.233", "H -1.510 2.885 -2.686", "H -0.907 2.686 0.391", "H -2.961 0.544 -0.833", "H 0.924 1.362 -0.066", "H -1.138 -0.950 -0.604", "H 1.634 -0.192 -3.148", "H 0.873 -3.105 2.134", "H -0.533 0.315 -2.772", "H 1.227 -1.537 2.418", "H -0.144 -0.016 2.554", "H 1.167 0.240 1.760", "H 2.982 -1.856 -0.443", "H 1.808 -2.262 0.998", "H -2.237 0.907 2.711", "H -1.947 0.384 1.274"], "the products' complex": ["O -1.847 0.754 -0.038", "B -0.874 1.814 -0.658", "O -0.066 2.318 0.445", "O -1.667 2.796 -1.347", "O -0.046 1.072 -1.600", "Si 2.391 -0.228 0.700", "O 3.933 -0.769 0.639", "O 1.499 -0.759 -0.560", "O 2.396 1.398 0.779", "O 1.722 -0.926 2.036", "O -1.063 -0.959 1.772", "O -2.539 -1.163 -1.673", "O -0.553 -2.606 -0.446", "H -2.203 0.089 -0.713", "H -0.532 2.926 1.035", "H -2.155 3.366 -0.737", "H 4.528 -0.413 -0.038", "H 0.916 -0.068 -1.009", "H 1.501 1.834 0.693", "H -0.120 -0.875 2.032", "H 2.134 -0.771 2.899", "H 0.466 1.672 -2.161", "H -1.467 0.184 0.711", "H -1.048 -1.719 1.151", "H -3.406 -1.556 -1.487", "H -1.877 -1.804 -1.315", "H 0.275 -2.076 -0.522", "H -0.300 -3.530 -0.590"]}, "run_times": ["search by a learned potential (OrbMol-v2) plus a model of solvation (28 atoms): 771 s on 32 vCPUs (AMD EPYC).", "convergence of saddles, with the descents to their ends, by B3LYP-D4 in C-PCM water, in PySCF, 2 runs (28 atoms): 452 to 676 s each on 8 vCPUs (AMD EPYC, Intel Xeon).", "relaxation of the lowest candidates by B3LYP-D4 in C-PCM water, in PySCF, 3 runs (28 atoms): 413 to 429 s each on 8 vCPUs (AMD EPYC, Intel Xeon).", "vibrations by B3LYP-D4 in C-PCM water, in PySCF, 6 runs (15 to 28 atoms): 179 to 1,150 s each on 16 vCPUs (AMD EPYC, Intel Xeon).", "search by a learned potential (OrbMol-v2) plus a model of solvation, 2 runs (13 to 15 atoms): 170 to 310 s each on 16 vCPUs (AMD EPYC).", "relaxation of the lowest candidates by B3LYP-D4 in C-PCM water, in PySCF, 5 runs (3 to 15 atoms): 17 to 198 s each on 4 vCPUs (AMD EPYC, Intel Xeon).", "vibrations by B3LYP-D4 in C-PCM water, in PySCF, 4 runs (3 to 13 atoms): 7 to 149 s each on 4 vCPUs (AMD EPYC, Intel Xeon).", "search by a learned potential (OrbMol-v2) plus a model of solvation, 3 runs (3 to 9 atoms): 10 to 208 s each on 4 vCPUs (AMD EPYC).", "def2-TZVPD single points in PySCF, in four functionals in SMD water, and in ωB97M-V also in C-PCM and a vacuum, 5 runs (28 atoms): 363 to 632 s each on 8 vCPUs (AMD EPYC, Intel Xeon).", "def2-TZVPD single points in PySCF, in four functionals in SMD water, and in ωB97M-V also in C-PCM and a vacuum, 5 runs (3 to 15 atoms): 18 to 300 s each on 4 vCPUs (AMD EPYC, Intel Xeon)."]}